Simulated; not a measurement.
{"formula": "TeSO5", "space_group": "P-1", "property": "infrared spectrum", "method": {"name": "r²SCAN+rVV10, from the harmonic vibrations at Γ and the Born charges, with the response to a field in r²SCAN", "program": "dft", "known_error": "In our tests of r²SCAN on 200 measured infrared and Raman lines of 41 crystals, half of the frequencies were within 1.6% and nine in ten within 7%, soft ones worst, but no intensity was compared with a measurement."}, "notes": ["By symmetry, the optical modes are 84Ag, seen in Raman spectra alone; and 81Au, seen in infrared spectra alone.", "Only a few kinds of bond are examined in naming a mode's motion, so it may also stretch others.", "The lines are at their harmonic, transverse frequencies. Stability away from Γ wasn't calculated. Intensities are areas, averaged over directions and for a mole of the formula as it's written. A relative one has the largest as 100, and is null where symmetry forbids the line. Only the main shares of the kinetic energy are given.", "The values leave out spin–orbit coupling.", "The remaining notes are on the crystal's structure and ground state.", "The gap in r²SCAN+rVV10 is typically 20 to 30% too narrow, by our tests.", "With spin–orbit coupling a gap in r²SCAN+rVV10 is usually too narrow, so it needn't be nearer the real one than the gap without."], "caution": "Some of these results are doubtful; see the notes after them.", "values": {"infrared_active_lines": 81, "strongest_line_cm-1": 756, "its_intensity_km_per_mol": 554, "total_intensity_km_per_mol": 7335, "highest_polar_longitudinal_frequency_cm-1": 1324, "lines": [{"frequency_cm-1": 32, "symmetry": "Ag", "relative_intensity": null, "raman_active": true, "kinetic_energy": "O 50%, Te 46%"}, {"frequency_cm-1": 46, "symmetry": "Ag", "relative_intensity": null, "raman_active": true, "kinetic_energy": "Te 56%, O 37%"}, {"frequency_cm-1": 53, "symmetry": "Au", "relative_intensity": 0, "raman_active": false, "kinetic_energy": "O 83%", "motion": "turns SO₄ groups"}, {"frequency_cm-1": 54, "symmetry": "Ag", "relative_intensity": null, "raman_active": true, "kinetic_energy": "Te 60%, O 31%"}, {"frequency_cm-1": 56, "symmetry": "Ag", "relative_intensity": null, "raman_active": true, "kinetic_energy": "Te 67%, O 26%"}, {"frequency_cm-1": 59, "symmetry": "Au", "relative_intensity": 0, "raman_active": false, "kinetic_energy": "Te 54%, O 37%"}, {"frequency_cm-1": 63, "symmetry": "Ag", "relative_intensity": null, "raman_active": true, "kinetic_energy": "Te 74%, O 23%"}, {"frequency_cm-1": 65, "symmetry": "Ag", "relative_intensity": null, "raman_active": true, "kinetic_energy": "Te 44%, O 43%"}, {"frequency_cm-1": 67, "symmetry": "Au", "relative_intensity": 5, "raman_active": false, "kinetic_energy": "Te 70%, O 24%"}, {"frequency_cm-1": 71, "symmetry": "Ag", "relative_intensity": null, "raman_active": true, "kinetic_energy": "Te 52%, O 41%"}, {"frequency_cm-1": 77, "symmetry": "Au", "relative_intensity": 6, "raman_active": false, "kinetic_energy": "O 58%, Te 31%"}, {"frequency_cm-1": 80, "symmetry": "Ag", "relative_intensity": null, "raman_active": true, "kinetic_energy": "O 66%, S 20%", "motion": "shifts SO₄ groups"}, {"frequency_cm-1": 82, "symmetry": "Au", "relative_intensity": 9, "raman_active": false, "kinetic_energy": "O 56%, Te 30%"}, {"frequency_cm-1": 87, "symmetry": "Au", "relative_intensity": 8, "raman_active": false, "kinetic_energy": "O 50%, Te 37%"}, {"frequency_cm-1": 89, "symmetry": "Ag", "relative_intensity": null, "raman_active": true, "kinetic_energy": "O 71%, S 15%"}, {"frequency_cm-1": 92, "symmetry": "Au", "relative_intensity": 4, "raman_active": false, "kinetic_energy": "O 64%, Te 19%, S 16%"}, {"frequency_cm-1": 92, "symmetry": "Ag", "relative_intensity": null, "raman_active": true, "kinetic_energy": "O 61%, Te 24%, S 16%"}, {"frequency_cm-1": 96, "symmetry": "Au", "relative_intensity": 8, "raman_active": false, "kinetic_energy": "O 54%, Te 35%"}, {"frequency_cm-1": 100, "symmetry": "Ag", "relative_intensity": null, "raman_active": true, "kinetic_energy": "O 52%, Te 38%"}, {"frequency_cm-1": 101, "symmetry": "Au", "relative_intensity": 2, "raman_active": false, "kinetic_energy": "O 63%, Te 29%"}, {"frequency_cm-1": 104, "symmetry": "Au", "relative_intensity": 9, "raman_active": false, "kinetic_energy": "O 73%"}, {"frequency_cm-1": 104, "symmetry": "Ag", "relative_intensity": null, "raman_active": true, "kinetic_energy": "O 61%, Te 20%, S 19%"}, {"frequency_cm-1": 108, "symmetry": "Au", "relative_intensity": 6, "raman_active": false, "kinetic_energy": "O 61%, S 20%, Te 19%", "motion": "shifts SO₄ groups"}, {"frequency_cm-1": 113, "symmetry": "Ag", "relative_intensity": null, "raman_active": true, "kinetic_energy": "O 66%, Te 19%"}, {"frequency_cm-1": 115, "symmetry": "Au", "relative_intensity": 18, "raman_active": false, "kinetic_energy": "O 67%, Te 21%"}, {"frequency_cm-1": 117, "symmetry": "Ag", "relative_intensity": null, "raman_active": true, "kinetic_energy": "O 79%"}, {"frequency_cm-1": 117, "symmetry": "Ag", "relative_intensity": null, "raman_active": true, "kinetic_energy": "O 69%, Te 18%"}, {"frequency_cm-1": 120, "symmetry": "Au", "relative_intensity": 11, "raman_active": false, "kinetic_energy": "O 49%, Te 39%"}, {"frequency_cm-1": 126, "symmetry": "Au", "relative_intensity": 8, "raman_active": false, "kinetic_energy": "O 60%, Te 23%, S 17%"}, {"frequency_cm-1": 126, "symmetry": "Ag", "relative_intensity": null, "raman_active": true, "kinetic_energy": "O 66%, S 20%", "motion": "shifts SO₄ groups"}, {"frequency_cm-1": 127, "symmetry": "Ag", "relative_intensity": null, "raman_active": true, "kinetic_energy": "O 66%, Te 21%"}, {"frequency_cm-1": 130, "symmetry": "Au", "relative_intensity": 20, "raman_active": false, "kinetic_energy": "O 70%, Te 20%"}, {"frequency_cm-1": 135, "symmetry": "Ag", "relative_intensity": null, "raman_active": true, "kinetic_energy": "O 63%, Te 24%"}, {"frequency_cm-1": 140, "symmetry": "Au", "relative_intensity": 5, "raman_active": false, "kinetic_energy": "O 69%, S 20%", "motion": "shifts SO₄ groups"}, {"frequency_cm-1": 142, "symmetry": "Ag", "relative_intensity": null, "raman_active": true, "kinetic_energy": "O 71%"}, {"frequency_cm-1": 145, "symmetry": "Au", "relative_intensity": 6, "raman_active": false, "kinetic_energy": "O 61%, Te 27%"}, {"frequency_cm-1": 146, "symmetry": "Ag", "relative_intensity": null, "raman_active": true, "kinetic_energy": "O 72%, S 18%", "motion": "shifts SO₄ groups"}, {"frequency_cm-1": 148, "symmetry": "Ag", "relative_intensity": null, "raman_active": true, "kinetic_energy": "O 67%, Te 19%", "motion": "shifts SO₄ groups"}, {"frequency_cm-1": 149, "symmetry": "Au", "relative_intensity": 7, "raman_active": false, "kinetic_energy": "O 75%"}, {"frequency_cm-1": 152, "symmetry": "Ag", "relative_intensity": null, "raman_active": true, "kinetic_energy": "O 61%, S 21%, Te 18%", "motion": "shifts SO₄ groups"}, {"frequency_cm-1": 153, "symmetry": "Au", "relative_intensity": 3, "raman_active": false, "kinetic_energy": "O 74%, S 16%"}, {"frequency_cm-1": 157, "symmetry": "Au", "relative_intensity": 2, "raman_active": false, "kinetic_energy": "O 80%"}, {"frequency_cm-1": 164, "symmetry": "Ag", "relative_intensity": null, "raman_active": true, "kinetic_energy": "O 77%"}, {"frequency_cm-1": 165, "symmetry": "Au", "relative_intensity": 2, "raman_active": false, "kinetic_energy": "O 59%, Te 36%"}, {"frequency_cm-1": 174, "symmetry": "Ag", "relative_intensity": null, "raman_active": true, "kinetic_energy": "O 51%, Te 43%"}, {"frequency_cm-1": 179, "symmetry": "Au", "relative_intensity": 9, "raman_active": false, "kinetic_energy": "O 70%, Te 20%"}, {"frequency_cm-1": 180, "symmetry": "Ag", "relative_intensity": null, "raman_active": true, "kinetic_energy": "O 77%, Te 15%", "motion": "turns SO₄ groups"}, {"frequency_cm-1": 184, "symmetry": "Ag", "relative_intensity": null, "raman_active": true, "kinetic_energy": "O 77%, Te 17%", "motion": "turns SO₄ groups"}, {"frequency_cm-1": 189, "symmetry": "Au", "relative_intensity": 34, "raman_active": false, "kinetic_energy": "O 58%, Te 35%"}, {"frequency_cm-1": 196, "symmetry": "Au", "relative_intensity": 29, "raman_active": false, "kinetic_energy": "O 51%, Te 43%"}, {"frequency_cm-1": 199, "symmetry": "Ag", "relative_intensity": null, "raman_active": true, "kinetic_energy": "O 49%, Te 47%"}, {"frequency_cm-1": 200, "symmetry": "Au", "relative_intensity": 37, "raman_active": false, "kinetic_energy": "O 59%, Te 37%"}, {"frequency_cm-1": 202, "symmetry": "Ag", "relative_intensity": null, "raman_active": true, "kinetic_energy": "O 51%, Te 46%"}, {"frequency_cm-1": 208, "symmetry": "Au", "relative_intensity": 4, "raman_active": false, "kinetic_energy": "O 68%, Te 26%"}, {"frequency_cm-1": 212, "symmetry": "Ag", "relative_intensity": null, "raman_active": true, "kinetic_energy": "O 80%", "motion": "turns SO₄ groups"}, {"frequency_cm-1": 218, "symmetry": "Ag", "relative_intensity": null, "raman_active": true, "kinetic_energy": "O 59%, Te 38%"}, {"frequency_cm-1": 222, "symmetry": "Au", "relative_intensity": 5, "raman_active": false, "kinetic_energy": "O 52%, Te 42%"}, {"frequency_cm-1": 224, "symmetry": "Ag", "relative_intensity": null, "raman_active": true, "kinetic_energy": "O 72%, Te 23%"}, {"frequency_cm-1": 231, "symmetry": "Au", "relative_intensity": 0, "raman_active": false, "kinetic_energy": "O 76%, Te 20%"}, {"frequency_cm-1": 232, "symmetry": "Ag", "relative_intensity": null, "raman_active": true, "kinetic_energy": "O 67%, Te 31%"}, {"frequency_cm-1": 233, "symmetry": "Au", "relative_intensity": 2, "raman_active": false, "kinetic_energy": "O 87%", "motion": "turns SO₄ groups"}, {"frequency_cm-1": 235, "symmetry": "Au", "relative_intensity": 2, "raman_active": false, "kinetic_energy": "O 70%, Te 27%"}, {"frequency_cm-1": 236, "symmetry": "Ag", "relative_intensity": null, "raman_active": true, "kinetic_energy": "O 80%, Te 18%"}, {"frequency_cm-1": 239, "symmetry": "Au", "relative_intensity": 3, "raman_active": false, "kinetic_energy": "O 70%, Te 26%"}, {"frequency_cm-1": 241, "symmetry": "Ag", "relative_intensity": null, "raman_active": true, "kinetic_energy": "O 61%, Te 36%"}, {"frequency_cm-1": 266, "symmetry": "Ag", "relative_intensity": null, "raman_active": true, "kinetic_energy": "O 79%, Te 18%"}, {"frequency_cm-1": 269, "symmetry": "Au", "relative_intensity": 4, "raman_active": false, "kinetic_energy": "O 75%, Te 23%"}, {"frequency_cm-1": 282, "symmetry": "Ag", "relative_intensity": null, "raman_active": true, "kinetic_energy": "O 88%"}, {"frequency_cm-1": 282, "symmetry": "Au", "relative_intensity": 0, "raman_active": false, "kinetic_energy": "O 77%"}, {"frequency_cm-1": 294, "symmetry": "Ag", "relative_intensity": null, "raman_active": true, "kinetic_energy": "O 81%, S 17%"}, {"frequency_cm-1": 300, "symmetry": "Au", "relative_intensity": 4, "raman_active": false, "kinetic_energy": "O 92%"}, {"frequency_cm-1": 304, "symmetry": "Ag", "relative_intensity": null, "raman_active": true, "kinetic_energy": "O 86%"}, {"frequency_cm-1": 312, "symmetry": "Au", "relative_intensity": 2, "raman_active": false, "kinetic_energy": "O 75%, S 17%"}, {"frequency_cm-1": 323, "symmetry": "Au", "relative_intensity": 1, "raman_active": false, "kinetic_energy": "O 83%"}, {"frequency_cm-1": 324, "symmetry": "Ag", "relative_intensity": null, "raman_active": true, "kinetic_energy": "O 83%"}, {"frequency_cm-1": 329, "symmetry": "Ag", "relative_intensity": null, "raman_active": true, "kinetic_energy": "O 54%, Te 45%"}, {"frequency_cm-1": 330, "symmetry": "Au", "relative_intensity": 2, "raman_active": false, "kinetic_energy": "O 62%, Te 35%"}, {"frequency_cm-1": 341, "symmetry": "Au", "relative_intensity": 1, "raman_active": false, "kinetic_energy": "O 93%"}, {"frequency_cm-1": 345, "symmetry": "Ag", "relative_intensity": null, "raman_active": true, "kinetic_energy": "O 92%"}, {"frequency_cm-1": 367, "symmetry": "Au", "relative_intensity": 2, "raman_active": false, "kinetic_energy": "O 87%"}, {"frequency_cm-1": 374, "symmetry": "Ag", "relative_intensity": null, "raman_active": true, "kinetic_energy": "O 89%", "motion": "bends SO₄ groups"}, {"frequency_cm-1": 377, "symmetry": "Au", "relative_intensity": 2, "raman_active": false, "kinetic_energy": "O 94%", "motion": "bends SO₄ groups"}, {"frequency_cm-1": 384, "symmetry": "Au", "relative_intensity": 2, "raman_active": false, "kinetic_energy": "O 94%", "motion": "bends SO₄ groups"}, {"frequency_cm-1": 385, "symmetry": "Ag", "relative_intensity": null, "raman_active": true, "kinetic_energy": "O 97%", "motion": "bends SO₄ groups"}, {"frequency_cm-1": 388, "symmetry": "Ag", "relative_intensity": null, "raman_active": true, "kinetic_energy": "O 89%"}, {"frequency_cm-1": 391, "symmetry": "Au", "relative_intensity": 4, "raman_active": false, "kinetic_energy": "O 98%", "motion": "bends SO₄ groups"}, {"frequency_cm-1": 393, "symmetry": "Ag", "relative_intensity": null, "raman_active": true, "kinetic_energy": "O 96%", "motion": "bends SO₄ groups"}, {"frequency_cm-1": 408, "symmetry": "Au", "relative_intensity": 3, "raman_active": false, "kinetic_energy": "O 97%", "motion": "bends SO₄ groups"}, {"frequency_cm-1": 413, "symmetry": "Ag", "relative_intensity": null, "raman_active": true, "kinetic_energy": "O 98%", "motion": "bends SO₄ groups"}, {"frequency_cm-1": 430, "symmetry": "Ag", "relative_intensity": null, "raman_active": true, "kinetic_energy": "O 76%, Te 23%"}, {"frequency_cm-1": 430, "symmetry": "Au", "relative_intensity": 5, "raman_active": false, "kinetic_energy": "O 77%, Te 22%"}, {"frequency_cm-1": 462, "symmetry": "Au", "relative_intensity": 12, "raman_active": false, "kinetic_energy": "O 87%"}, {"frequency_cm-1": 467, "symmetry": "Ag", "relative_intensity": null, "raman_active": true, "kinetic_energy": "O 87%"}, {"frequency_cm-1": 470, "symmetry": "Ag", "relative_intensity": null, "raman_active": true, "kinetic_energy": "O 92%", "motion": "bends SO₄ groups"}, {"frequency_cm-1": 478, "symmetry": "Au", "relative_intensity": 0, "raman_active": false, "kinetic_energy": "O 93%", "motion": "bends SO₄ groups"}, {"frequency_cm-1": 490, "symmetry": "Au", "relative_intensity": 3, "raman_active": false, "kinetic_energy": "O 94%", "motion": "bends SO₄ groups"}, {"frequency_cm-1": 496, "symmetry": "Ag", "relative_intensity": null, "raman_active": true, "kinetic_energy": "O 91%", "motion": "bends SO₄ groups"}, {"frequency_cm-1": 503, "symmetry": "Au", "relative_intensity": 1, "raman_active": false, "kinetic_energy": "O 92%", "motion": "bends SO₄ groups"}, {"frequency_cm-1": 504, "symmetry": "Ag", "relative_intensity": null, "raman_active": true, "kinetic_energy": "O 91%", "motion": "bends SO₄ groups"}, {"frequency_cm-1": 513, "symmetry": "Ag", "relative_intensity": null, "raman_active": true, "kinetic_energy": "O 93%", "motion": "bends SO₄ groups"}, {"frequency_cm-1": 513, "symmetry": "Au", "relative_intensity": 5, "raman_active": false, "kinetic_energy": "O 91%", "motion": "bends SO₄ groups"}, {"frequency_cm-1": 570, "symmetry": "Au", "relative_intensity": 3, "raman_active": false, "kinetic_energy": "O 75%, S 25%", "motion": "bends SO₄ groups"}, {"frequency_cm-1": 575, "symmetry": "Ag", "relative_intensity": null, "raman_active": true, "kinetic_energy": "O 75%, S 24%", "motion": "bends SO₄ groups"}, {"frequency_cm-1": 584, "symmetry": "Au", "relative_intensity": 2, "raman_active": false, "kinetic_energy": "O 78%, S 21%", "motion": "bends SO₄ groups"}, {"frequency_cm-1": 587, "symmetry": "Au", "relative_intensity": 5, "raman_active": false, "kinetic_energy": "O 76%, S 23%", "motion": "bends SO₄ groups"}, {"frequency_cm-1": 588, "symmetry": "Ag", "relative_intensity": null, "raman_active": true, "kinetic_energy": "O 79%, S 20%", "motion": "bends SO₄ groups"}, {"frequency_cm-1": 590, "symmetry": "Ag", "relative_intensity": null, "raman_active": true, "kinetic_energy": "O 75%, S 25%", "motion": "bends SO₄ groups"}, {"frequency_cm-1": 592, "symmetry": "Au", "relative_intensity": 6, "raman_active": false, "kinetic_energy": "O 75%, S 24%", "motion": "bends SO₄ groups"}, {"frequency_cm-1": 593, "symmetry": "Ag", "relative_intensity": null, "raman_active": true, "kinetic_energy": "O 78%, S 21%", "motion": "bends SO₄ groups"}, {"frequency_cm-1": 602, "symmetry": "Au", "relative_intensity": 0, "raman_active": false, "kinetic_energy": "O 78%, S 21%", "motion": "bends SO₄ groups"}, {"frequency_cm-1": 605, "symmetry": "Au", "relative_intensity": 2, "raman_active": false, "kinetic_energy": "O 80%, S 20%", "motion": "bends SO₄ groups"}, {"frequency_cm-1": 607, "symmetry": "Ag", "relative_intensity": null, "raman_active": true, "kinetic_energy": "O 78%, S 21%", "motion": "bends SO₄ groups"}, {"frequency_cm-1": 608, "symmetry": "Au", "relative_intensity": 1, "raman_active": false, "kinetic_energy": "O 78%, S 22%", "motion": "bends SO₄ groups"}, {"frequency_cm-1": 609, "symmetry": "Ag", "relative_intensity": null, "raman_active": true, "kinetic_energy": "O 79%, S 20%", "motion": "bends SO₄ groups"}, {"frequency_cm-1": 612, "symmetry": "Ag", "relative_intensity": null, "raman_active": true, "kinetic_energy": "O 78%, S 21%", "motion": "bends SO₄ groups"}, {"frequency_cm-1": 616, "symmetry": "Ag", "relative_intensity": null, "raman_active": true, "kinetic_energy": "O 79%, S 20%", "motion": "bends SO₄ groups"}, {"frequency_cm-1": 617, "symmetry": "Au", "relative_intensity": 3, "raman_active": false, "kinetic_energy": "O 76%, S 24%", "motion": "bends SO₄ groups"}, {"frequency_cm-1": 618, "symmetry": "Au", "relative_intensity": 18, "raman_active": false, "kinetic_energy": "O 81%, S 18%", "motion": "bends SO₄ groups"}, {"frequency_cm-1": 619, "symmetry": "Au", "relative_intensity": 36, "raman_active": false, "kinetic_energy": "O 76%, S 23%", "motion": "bends SO₄ groups"}, {"frequency_cm-1": 619, "symmetry": "Ag", "relative_intensity": null, "raman_active": true, "kinetic_energy": "O 74%, S 25%", "motion": "bends SO₄ groups"}, {"frequency_cm-1": 622, "symmetry": "Ag", "relative_intensity": null, "raman_active": true, "kinetic_energy": "O 82%, S 17%", "motion": "bends SO₄ groups"}, {"frequency_cm-1": 634, "symmetry": "Au", "relative_intensity": 6, "raman_active": false, "kinetic_energy": "O 81%, S 19%", "motion": "bends SO₄ groups"}, {"frequency_cm-1": 637, "symmetry": "Ag", "relative_intensity": null, "raman_active": true, "kinetic_energy": "O 83%, S 17%", "motion": "bends SO₄ groups"}, {"frequency_cm-1": 642, "symmetry": "Ag", "relative_intensity": null, "raman_active": true, "kinetic_energy": "O 83%, S 16%", "motion": "bends SO₄ groups"}, {"frequency_cm-1": 647, "symmetry": "Au", "relative_intensity": 0, "raman_active": false, "kinetic_energy": "O 85%", "motion": "bends SO₄ groups"}, {"frequency_cm-1": 686, "symmetry": "Ag", "relative_intensity": null, "raman_active": true, "kinetic_energy": "O 95%", "motion": "stretches Te–O"}, {"frequency_cm-1": 689, "symmetry": "Au", "relative_intensity": 85, "raman_active": false, "kinetic_energy": "O 95%", "motion": "stretches Te–O"}, {"frequency_cm-1": 752, "symmetry": "Ag", "relative_intensity": null, "raman_active": true, "kinetic_energy": "O 90%", "motion": "stretches Te–O"}, {"frequency_cm-1": 756, "symmetry": "Au", "relative_intensity": 100, "raman_active": false, "kinetic_energy": "O 91%", "motion": "stretches Te–O"}, {"frequency_cm-1": 769, "symmetry": "Ag", "relative_intensity": null, "raman_active": true, "kinetic_energy": "O 92%", "motion": "stretches Te–O"}, {"frequency_cm-1": 776, "symmetry": "Au", "relative_intensity": 85, "raman_active": false, "kinetic_energy": "O 92%", "motion": "stretches Te–O"}, {"frequency_cm-1": 848, "symmetry": "Au", "relative_intensity": 96, "raman_active": false, "kinetic_energy": "O 85%", "motion": "stretches Te–O"}, {"frequency_cm-1": 850, "symmetry": "Ag", "relative_intensity": null, "raman_active": true, "kinetic_energy": "O 88%", "motion": "stretches Te–O"}, {"frequency_cm-1": 876, "symmetry": "Au", "relative_intensity": 9, "raman_active": false, "kinetic_energy": "O 68%, S 31%", "motion": "stretches S–O antisymmetrically"}, {"frequency_cm-1": 890, "symmetry": "Ag", "relative_intensity": null, "raman_active": true, "kinetic_energy": "O 70%, S 29%", "motion": "stretches S–O antisymmetrically"}, {"frequency_cm-1": 902, "symmetry": "Ag", "relative_intensity": null, "raman_active": true, "kinetic_energy": "O 63%, S 36%", "motion": "stretches S–O antisymmetrically"}, {"frequency_cm-1": 903, "symmetry": "Au", "relative_intensity": 88, "raman_active": false, "kinetic_energy": "O 75%, S 25%", "motion": "stretches S–O"}, {"frequency_cm-1": 905, "symmetry": "Au", "relative_intensity": 42, "raman_active": false, "kinetic_energy": "O 75%, S 24%", "motion": "stretches S–O"}, {"frequency_cm-1": 914, "symmetry": "Ag", "relative_intensity": null, "raman_active": true, "kinetic_energy": "O 83%, S 16%", "motion": "stretches S–O"}, {"frequency_cm-1": 924, "symmetry": "Ag", "relative_intensity": null, "raman_active": true, "kinetic_energy": "O 74%, S 25%", "motion": "stretches S–O"}, {"frequency_cm-1": 928, "symmetry": "Au", "relative_intensity": 57, "raman_active": false, "kinetic_energy": "O 74%, S 25%", "motion": "stretches S–O"}, {"frequency_cm-1": 952, "symmetry": "Ag", "relative_intensity": null, "raman_active": true, "kinetic_energy": "O 84%, S 15%", "motion": "stretches S–O"}, {"frequency_cm-1": 955, "symmetry": "Au", "relative_intensity": 1, "raman_active": false, "kinetic_energy": "O 87%", "motion": "stretches S–O"}, {"frequency_cm-1": 975, "symmetry": "Au", "relative_intensity": 3, "raman_active": false, "kinetic_energy": "O 97%", "motion": "stretches S–O symmetrically"}, {"frequency_cm-1": 976, "symmetry": "Ag", "relative_intensity": null, "raman_active": true, "kinetic_energy": "O 96%", "motion": "stretches S–O symmetrically"}, {"frequency_cm-1": 999, "symmetry": "Au", "relative_intensity": 29, "raman_active": false, "kinetic_energy": "O 67%, S 32%", "motion": "stretches S–O antisymmetrically"}, {"frequency_cm-1": 1000, "symmetry": "Ag", "relative_intensity": null, "raman_active": true, "kinetic_energy": "O 66%, S 34%", "motion": "stretches S–O antisymmetrically"}, {"frequency_cm-1": 1023, "symmetry": "Ag", "relative_intensity": null, "raman_active": true, "kinetic_energy": "O 61%, S 38%", "motion": "stretches S–O antisymmetrically"}, {"frequency_cm-1": 1030, "symmetry": "Au", "relative_intensity": 62, "raman_active": false, "kinetic_energy": "O 60%, S 40%", "motion": "stretches S–O antisymmetrically"}, {"frequency_cm-1": 1056, "symmetry": "Ag", "relative_intensity": null, "raman_active": true, "kinetic_energy": "O 59%, S 41%", "motion": "stretches S–O antisymmetrically"}, {"frequency_cm-1": 1061, "symmetry": "Au", "relative_intensity": 25, "raman_active": false, "kinetic_energy": "O 61%, S 39%", "motion": "stretches S–O antisymmetrically"}, {"frequency_cm-1": 1110, "symmetry": "Au", "relative_intensity": 11, "raman_active": false, "kinetic_energy": "O 68%, S 32%", "motion": "stretches S–O antisymmetrically"}, {"frequency_cm-1": 1111, "symmetry": "Ag", "relative_intensity": null, "raman_active": true, "kinetic_energy": "O 70%, S 30%", "motion": "stretches S–O antisymmetrically"}, {"frequency_cm-1": 1112, "symmetry": "Au", "relative_intensity": 49, "raman_active": false, "kinetic_energy": "O 65%, S 35%", "motion": "stretches S–O antisymmetrically"}, {"frequency_cm-1": 1116, "symmetry": "Ag", "relative_intensity": null, "raman_active": true, "kinetic_energy": "O 67%, S 33%", "motion": "stretches S–O antisymmetrically"}, {"frequency_cm-1": 1120, "symmetry": "Au", "relative_intensity": 29, "raman_active": false, "kinetic_energy": "O 70%, S 30%", "motion": "stretches S–O antisymmetrically"}, {"frequency_cm-1": 1125, "symmetry": "Ag", "relative_intensity": null, "raman_active": true, "kinetic_energy": "O 68%, S 32%", "motion": "stretches S–O antisymmetrically"}, {"frequency_cm-1": 1213, "symmetry": "Ag", "relative_intensity": null, "raman_active": true, "kinetic_energy": "O 56%, S 43%", "motion": "stretches S–O antisymmetrically"}, {"frequency_cm-1": 1220, "symmetry": "Au", "relative_intensity": 55, "raman_active": false, "kinetic_energy": "O 58%, S 42%", "motion": "stretches S–O antisymmetrically"}, {"frequency_cm-1": 1225, "symmetry": "Ag", "relative_intensity": null, "raman_active": true, "kinetic_energy": "O 57%, S 42%", "motion": "stretches S–O antisymmetrically"}, {"frequency_cm-1": 1243, "symmetry": "Au", "relative_intensity": 32, "raman_active": false, "kinetic_energy": "O 56%, S 44%", "motion": "stretches S–O antisymmetrically"}, {"frequency_cm-1": 1274, "symmetry": "Ag", "relative_intensity": null, "raman_active": true, "kinetic_energy": "O 55%, S 45%", "motion": "stretches S–O antisymmetrically"}, {"frequency_cm-1": 1291, "symmetry": "Au", "relative_intensity": 48, "raman_active": false, "kinetic_energy": "O 55%, S 45%", "motion": "stretches S–O antisymmetrically"}, {"frequency_cm-1": 1302, "symmetry": "Ag", "relative_intensity": null, "raman_active": true, "kinetic_energy": "O 55%, S 44%", "motion": "stretches S–O antisymmetrically"}, {"frequency_cm-1": 1311, "symmetry": "Au", "relative_intensity": 15, "raman_active": false, "kinetic_energy": "O 55%, S 45%", "motion": "stretches S–O antisymmetrically"}]}, "structure": {"cell": {"a": 8.175, "b": 8.328, "c": 11.792, "alpha": 82.3, "beta": 71.02, "gamma": 81.26}, "sites": [["Te", "2i", 0.0516, 0.2233, 0.2242], ["Te", "2i", 0.0714, 0.8195, 0.1577], ["Te", "2i", 0.4039, 0.2533, 0.3458], ["Te", "2i", 0.4321, 0.6904, 0.2626], ["S", "2i", 0.1869, 0.3448, 0.601], ["S", "2i", 0.2234, 0.8304, 0.5237], ["S", "2i", 0.2468, 0.388, 0.9565], ["S", "2i", 0.3087, 0.8962, 0.8799], ["O", "2i", 0.0293, 0.8614, 0.5887], ["O", "2i", 0.0819, 0.4856, 0.6545], ["O", "2i", 0.1108, 0.1892, 0.6717], ["O", "2i", 0.1246, 0.9221, 0.8781], ["O", "2i", 0.1403, -0.0041, 0.2154], ["O", "2i", 0.1725, 0.3394, 0.4757], ["O", "2i", 0.1711, 0.5264, 0.0252], ["O", "2i", 0.1991, 0.2313, 0.0376], ["O", "2i", 0.2009, 0.3832, 0.8478], ["O", "2i", 0.2284, 0.6719, 0.2203], ["O", "2i", 0.2583, 0.2749, 0.2438], ["O", "2i", 0.2417, 0.7012, 0.4413], ["O", "2i", 0.2905, 0.9751, 0.4521], ["O", "2i", 0.304, 0.878, 0.0087], ["O", "2i", 0.3024, 0.769, 0.6184], ["O", "2i", 0.3727, 0.3243, 0.5869], ["O", "2i", 0.3914, 0.7377, 0.8286], ["O", "2i", 0.4085, 0.0259, 0.8118], ["O", "2i", 0.446, 0.3749, 0.917], ["O", "2i", 0.4547, 0.4713, 0.3196]], "relaxed_in": "r²SCAN+rVV10", "starting_structure": "a calculated one from the Materials Project"}, "ground_state": {"method": "r²SCAN+rVV10", "program": "dft", "energy_above_hull_meV_per_atom": 0, "magnetic_order": "none"}, "notes_on_the_results": {"notes": ["The second strongest line, at 848 cm⁻¹, is 96% as strong as the strongest, so a small error could make them change places.", "The Born charges, as means over directions and each element's atoms, are 5.22 for Te, 4.21 for S and −1.89 for O. A line's dipole needn't follow from the mean Born charges, since their principal values run from 3.63 to 6.50 for Te, from 2.89 to 5.66 for S and from −4.90 to −0.70 for O.", "The remaining notes are on the crystal's structure and ground state.", "The ground state's band edges weren't searched for again with spin–orbit coupling, so its gap with that may be too wide."]}, "run_times": {"this_property": ["r²SCAN+rVV10 finite-difference Γ-point phonons with their ground state (56 atoms, 18 k-points): 41 min on 16 vCPUs (AMD EPYC).", "r²SCAN DFPT permittivity and Born charges with their ground state (56 atoms, 18 k-points, further k-points of its own for the field's response): 59 s on 16 vCPUs (AMD EPYC).", "Together these used 11 vCPU-hours."]}}